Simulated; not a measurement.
{"formula": "HfTi2Sn", "space_group": "Cmcm", "property": "Mössbauer parameters", "of": {"nucleus": "119Sn"}, "method": {"name": "r²SCAN", "program": "dft", "known_error": "In our tests its isomer shifts missed 27 measured ones by 0.12 mm/s on average, and its splittings were typically a quarter off, and too large for tin(II)."}, "notes": ["The parameters are for atoms at rest. Velocities are for the γ ray of 23.87 keV. The splitting has the sign of eQVzz, for the excited level's tabulated quadrupole moment Q of −132 mb (Stone, IAEA, INDC(NDS)-0833, 2021).", "The hyperfine field rests on the calculated magnetic order, leaves out its orbital and dipolar parts, and isn't given as a value. At Sb in Pd₂MnSb it was 15% too large (Phys. Rev. C 13, OSTI 7362589).", "The isomer shift is against CaSnO₃ or SnO₂, from the density at the nucleus by a straight line that is fitted to the measured shifts of 27 sites. How well it ranks similar crystals hasn't been tested.", "Spin–orbit coupling is left out, which can move the gradients at and beside Hf and Sn. In our tests it moved some heavy elements' by next to nothing, and Bi's in Bi₂Se₃ by over half.", "The gradients are those of the magnetic state, whose order, uneven filling of the orbitals or slight distortion can give a site a gradient or an asymmetry that the structure's symmetry forbids."], "caution": "The crystal's structure or ground state is in some doubt; see the notes after the results.", "structure": {"cell": {"a": 3.967, "b": 19.963, "c": 3.99}, "sites": [["Hf", "4c", 0, 0.1971, 0.25], ["Ti", "4c", 0, 0.5513, 0.25], ["Ti", "4c", 0, 0.9484, 0.25], ["Sn", "4c", 0, 0.3428, 0.25]], "relaxed_in": "r²SCAN", "starting_structure": "a calculated one from the Alexandria database"}, "values": {"sites": {"Sn": {"isomer_shift_mm_per_s": 1.63, "quadrupole_splitting_mm_per_s": 0.07, "Vzz_1e21_V_per_m2": -0.86, "asymmetry": 0.11, "Vzz_axis": "along b (towards a neighbouring Hf)", "contact_hyperfine_field_T": null}}}, "ground_state": {"method": "r²SCAN", "program": "dft", "energy_above_hull_meV_per_atom": 11, "magnetic_order": "antiferromagnetic", "kind_of_order_is_decided_in_this_method": false}, "notes_on_the_results": {"notes": ["At Sn, a coarser mesh of k-points changes the quadrupole splitting by 0.01 mm/s.", "At Sn the calculation gives a contact hyperfine field of size 2.4 T.", "By Löwdin's projections, Sn's valence shell holds 1.32 s and 3.34 p electrons, of which the p orbital along the axis of Vzz holds 1.15 electrons, and the two across it 1.10 each on average. These counts move charge from anions to cations, so they compare only between sites with like neighbours, and to about 0.03 electron. In our tests an imbalance of under 0.2 electron followed the gradient poorly. In a few test crystals an s electron was worth about +3.6 mm/s of shift, and a p electron −0.4.", "The remaining notes are on the crystal's structure and ground state.", "The magnetic order is undecided, since the lowest states are too close to rank with confidence. Only some starts reach its moments, and DFT often gives such a metal moments that the real one lacks, so this one's may not be real."]}, "run_times": {"this_property": ["r²SCAN single point with electric field gradients, 2 runs (16 atoms, spin-polarised): 54 s (280 k-points) and 2.2 min (576 k-points) on 16 vCPUs (AMD EPYC).", "r²SCAN single point (16 atoms, 280 k-points, spin-polarised): 1.7 min on 16 vCPUs (AMD EPYC).", "Together these used 77 vCPU-minutes."]}}